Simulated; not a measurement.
{"formula": "In2S3", "space_group": "C2/m", "property": "electric field gradients and quadrupole couplings", "method": {"name": "r²SCAN+rVV10", "program": "dft", "known_error": "In our tests on 74 crystals, 83 quadrupole couplings of various elements lay typically 10% from the measured ones, and within 25% four times in five, though small ones can be far off."}, "notes": ["The gradients are for atoms at rest. Vzz is the tensor's principal value of largest size. A coupling is the size of eQVzz/h, for the isotope's tabulated quadrupole moment Q (Stone, IAEA, INDC(NDS)-0833, 2021). A site's number counts its element's sites in the structure's order.", "Spin–orbit coupling is left out, which can move the gradients at and beside In. In our tests it moved some heavy elements' by next to nothing, and Bi's in Bi₂Se₃ by over half."], "caution": "Some of these results are doubtful; see the notes after them.", "structure": {"cell": {"a": 13.054, "b": 3.811, "c": 10.194, "beta": 92.98}, "sites": [["In", "4i", 0.0752, 0, 0.3154], ["In", "4i", 0.342, 0, 0.1084], ["S", "4i", 0.1145, 0, 0.7364], ["S", "4i", 0.1465, 0, 0.077], ["S", "4i", 0.3562, 0, 0.5709]], "relaxed_in": "r²SCAN+rVV10", "starting_structure": "a calculated one from the Alexandria database"}, "values": {"sites": {"In1": {"Vzz_1e21_V_per_m2": 17.0, "asymmetry": 0.82, "Vzz_axis": "at 79° to its shortest bond (to S)", "isotope": "115In", "quadrupole_coupling_size_MHz": 317, "highest_NQR_line_MHz": 49.8}, "In2": {"Vzz_1e21_V_per_m2": 11.6, "asymmetry": 0.25, "Vzz_axis": "at 81° to its shortest bond (to S)", "isotope": "115In", "quadrupole_coupling_size_MHz": 217, "highest_NQR_line_MHz": 36.0}, "S1": {"Vzz_1e21_V_per_m2": -7.44, "asymmetry": 0.22, "isotope": "33S", "quadrupole_coupling_size_MHz": 12.5, "highest_NQR_line_MHz": 6.29}, "S2": {"Vzz_1e21_V_per_m2": 1.27, "asymmetry": 0.81, "isotope": "33S", "quadrupole_coupling_size_MHz": 2.13, "highest_NQR_line_MHz": 1.18}, "S3": {"Vzz_1e21_V_per_m2": -13.6, "asymmetry": 0.21, "isotope": "33S", "quadrupole_coupling_size_MHz": 22.9, "highest_NQR_line_MHz": 11.5}}}, "ground_state": {"method": "r²SCAN+rVV10", "program": "dft", "energy_above_hull_meV_per_atom": 131, "magnetic_order": "none"}, "notes_on_the_results": {"notes": ["By Löwdin's projections, In1's p orbital along the axis of Vzz holds 0.48 electrons, and the two across it 0.53 each on average; In2's p orbital along the axis of Vzz holds 0.44 electrons, and the two across it 0.52 each on average. These counts move charge from anions to cations, so they compare only between sites with like neighbours, and to about 0.03 electron. In our tests an imbalance of under 0.2 electron followed the gradient poorly.", "Where the asymmetry is near 1, Vzz's sign and axis say little.", "The remaining notes are on the crystal's structure and ground state.", "The crystal lies 131 meV per atom above another structure of this formula, a measured one (COD 4000813) in space group I4_1/amd.", "At its size, the gap in r²SCAN+rVV10 is typically 20 to 40% too narrow, by our tests, and can be under half the real one."]}, "run_times": {"this_property": ["r²SCAN+rVV10 single point with electric field gradients (10 atoms, 160 k-points): 10 s on 16 vCPUs (Intel Xeon).", "r²SCAN+rVV10 single point (10 atoms, 160 k-points): 10 s on 16 vCPUs (Intel Xeon).", "Together these used 5.3 vCPU-minutes."]}}